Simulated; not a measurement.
{"formula": "ReB2", "space_group": "P6_3/mmc", "property": "the elastic constants, and the bulk, shear and Young's moduli", "method": {"name": "small strains, starting from the crystal as relaxed in RPBE", "program": "our DFT code", "run_in": "RPBE", "as_run": ["Our DFT code strained the relaxed crystal, in RPBE."], "in_general": "The cell is strained slightly along each independent direction, its atoms are relaxed, and the elastic constants are read from the stresses, in the ground state's own method and magnetic order. The moduli are Hill's means for a dense polycrystal at 0 K. They say how a perfect crystal gives at first, and nothing of when it yields or breaks. Our DFT code, VASP or ABINIT gives the forces and stresses, and our own scripts fit the constants to them. Outside our DFT code they also relax the atoms, and they correct VASP's stress for its cutoff."}, "notes": ["Our DFT code strained the relaxed crystal, in RPBE."], "structure": {"cell": {"a": 2.924, "c": 7.52}, "sites": [["Re", "2c", "1/3", "2/3", 0.25], ["B", "4f", "1/3", "2/3", 0.5478]], "relaxed_in": "RPBE", "starting_structure": "a measured one from the Crystallography Open Database"}, "values": {"bulk_modulus_in_GPa": 329, "shear_modulus_in_GPa": 267, "Young's_modulus_in_GPa": 630}, "notes_on_the_results": {"notes": ["Elastic constants in GPa (atoms relaxed under strains of about 2%, x along a and y in the plane of a and b): C₁₁ = 620, C₁₂ = 151, C₁₃ = 119, C₃₃ = 993, C₄₄ = 255.", "A polycrystal, by Hill's mean: bulk modulus 329 GPa, shear modulus 267 GPa, Young's modulus 630 GPa, Poisson's ratio 0.18."]}, "run_times": {"this_calculation": ["Our DFT code, RPBE relaxation in a fixed cell for the elastic constants, 4 runs (6 atoms, 4,761 k-points): from 3 s (3 steps) to 15 s (4 steps) on 16 vCPUs, summing to 38 s."]}}